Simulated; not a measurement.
{"property": "capture of carriers at a defect's level", "host": "monoclinic HfO₂", "formula": "HfO2", "space_group": "P2_1/c", "defect": "Sc on a site of Hf next to Zr on a site of Hf", "symbol": "Sc_Hf–Zr_Hf", "level": "(+1/0)", "series": ["Capture at the levels of Sc_Hf–Zr_Hf in monoclinic HfO₂", "Capture at the (+1/0) level of Sc_Hf in monoclinic HfO₂, alone and with a neighbouring defect", "Capture at the (+1/0) level of Zr_Hf in monoclinic HfO₂, alone and with a neighbouring defect"], "method": "Every value is calculated by DFT, and not measured, in our plane-wave PAW DFT code. Each is under its method's name: the screened hybrid HSE06; DD-r²SCAN, which is r²SCAN with a share of 1/ε∞ = 0.22 of unscreened exact exchange; the middle-range hybrid HISS; or plain r²SCAN, whose gap is too narrow. The cell has 144 sites, on r²SCAN's lattice, with one mean-value k-point and smooth cutoffs centred on 510 eV (HSE06 and HISS) and 540 eV (DD-r²SCAN and r²SCAN). Each charge's start came from a search of many sites, shapes and spins in r²SCAN and HSE06, on an earlier build. HSE06 relaxed those starts. To find two states that a downhill path joins, one charge's structure is then given the other charge and relaxed. Each method relaxed both states at those spins, and followed each along the line through the minima, with closed shells kept unpolarised. Lower electronic states were searched for at both minima's structures, and not at the other points. The points take a looser SCF tolerance than the default, which moved a test's energy by under 0.2 meV. Where the carrier leaves its orbital on the defect, the difference of the two curves is extended as a straight line. Levels have Kumagai and Oba's correction (Phys. Rev. B 89, 195205), and count from that method's own band edges. The ions beyond the cell are added, as a second vibration that a point charge displaces, to the relaxation energies, Huang–Rhys factors, light, barriers and cross-sections. Cross-sections follow Alkauskas, Yan and Van de Walle (Phys. Rev. B 90, 075202), on each method's anharmonic curves. All take HSE06's electron–phonon coupling with the bands within 26 meV of the edge, uncorrected for the cell's charge, and a point charge's Sommerfeld factor at HSE06's harmonic mean mass. That analysis is by our own code. There is no spin–orbit coupling, dispersion term, vibrational entropy or narrowing of the gap by vibrations.", "lab_check": {"result": "This kind missed most of the marks that were set before it was compared with measurements. Only its levels passed. The figures are HSE06's, mostly for Si, Ge and GaN, and no gate oxide or silicon nitride was checked.", "levels": "Passed in HSE06 and DD-r²SCAN, and missed in the other two. 55 of 57 were found, and missed by 0.13 eV on average (10% of the gap), and by up to 0.67. DD-r²SCAN's missed by 0.13, HISS's by 0.18 and r²SCAN's by 0.28. Differences within a host missed by 0.14 eV, which is 90% of their mean size, though those over 0.2 eV had the right sign in 93% of pairs. The only three in oxides (Ga₂O₃ and ZnO) were all about 0.4 eV too shallow (34 to 71% of their depth). HSE06's gaps of GaN and AlN are 8% too narrow, and the other hybrids' 5 to 16% too wide. Oxides' gaps may be further off.", "relaxation_energies": "Missed. 20 were too large by 0.17 eV on average (53% of the measured mean), as an offset and not a factor, and the other hybrids' were larger still. In GaN about 0.07 eV of that comes from how the measured ones are defined. Changes within a host were good to 28%, and those over 0.1 eV had the right sign in 96% of pairs. Ten phonon energies were 37% too low, largely as they leave out the ions beyond the cell.", "light": "Missed. All 16 energies were too low, by 0.45 eV on average (17%; DD-r²SCAN's missed by 12% and HISS's by 11%) and by up to 1.3 in ZnO, though changes over 0.2 eV within a host all had the right sign. Ten widths in GaN were within 11% on average, but their order was unreliable.", "cross_sections": "Missed badly. 30 of 44 got a value. The 16 that release under three times their relaxation energy were off by a median factor of 10, and by up to 10⁵. The other 14 were off by a median factor of about 6,000, and by up to 10¹⁰ or more, nearly all too low, as were all 7 at attractive centres.", "barriers": "Missed. The cross-sections' own had a value for only 11, which missed by 0.02 eV on average, or as much as their size. Of the 16 classical barriers on the curves, 8 were under 0.1 eV, and the rest were 0.12 to 2.3 eV. So a high barrier or a small cross-section here doesn't show that the real capture is slow."}, "known_error": "A random sample, of 69 levels of 25 defects, was repeated in HSE06 in a cell about twice as large, at one k-point. In gaps over 2 eV the levels moved by 0.3% of the gap on average, the relaxation energies by 1.5% of their mean and the barriers by 5% of theirs. In narrower gaps those were 1.3%, 7% and 27%, the last mostly in a few cases. Cross-sections typically moved under twofold, but at worst by over 10⁵ (in Ge). By the later, fuller set of those repeats, about one in nine distances between the minima, and one in seven Huang–Rhys factors, moved by 10% or more. Searching 26 crossings in all coordinates changed their barriers by about 20% of their mean, and lowered 5 by over 0.1 eV. In a small cell, VASP's HSE06 repeated 172 sums of the two relaxation energies to 0.3% of their mean in the wider gaps, and to 0.5% in the narrower. In one more it ended in another electronic state, and was 55% higher. A barrier that rests on an extended curve is rough. Searching 61 defects again, with three times the random moves, found a lower state at 7 of their 183 stable charges (4%).", "definitions": "Q is the mass-weighted distance along the straight line from the higher charge's minimum (x = 0) to the lower's (x = 1). A charge's relaxation energy is its energy at the other's structure above its own minimum. Its phonon energy is from the cell's curvature along Q about that minimum, and its Huang–Rhys factor counts the phonons in its relaxation. A barrier on the curves is the least classical energy at which the two states meet, with the carrier at its band's edge. Tunnelling or a crossing off the line can make a real activation energy far lower, and a repulsive centre's field adds to it. Marcus's is (released − λ)²/4λ, for the mean relaxation energy λ, where the two are within twofold. A capture is inverted if it releases more than the final charge's relaxation energy. Light's energies are vertical ones, between the level and that band's edge. They're given where they lie in the gap and both charges keep the carrier on the defect, and don't show that it glows. A width is at half height, for a Gaussian. It takes one vibration along the line for all those in the cell, and so is narrower than they would give wherever soft and stiff ones both take part. A cross-section is for direct capture by many phonons alone, into one final structure, and is the coefficient over √(3kT/m), with the density-of-states mass. It leaves out capture through excited or hydrogen-like states, other vibrations, Auger capture and light, so a real one can be far larger. The carrier is taken to be in its band, though many oxides trap holes by themselves. A host's atom between the sites, with an empty site beside it, has sometimes just swung aside by about 1 Å, with its bonds whole. A small v is a vacancy.", "notes_with_values_in_HSE06_unless_they_name_another_method": ["In this host HSE06 traps a hole with no defect, about 0.11 eV from its band's edge. So a defect binds one only by as much as its level is deeper than that.", "Some of these results are doubtful; see the notes after them."], "band_gap_eV": {"HSE06": 5.72, "DD-r²SCAN": 6.58, "HISS": 6.58, "r²SCAN": 4.59}, "level_above_valence_band_eV": {"HSE06": 0.29, "DD-r²SCAN": 0.77, "HISS": 0.78}, "distance_between_the_minima_u½Å": {"HSE06": 3.04, "DD-r²SCAN": 3.09, "HISS": 3.13}, "longest_move_of_an_atom_Å": {"HSE06": 0.2, "DD-r²SCAN": 0.19, "HISS": 0.17}, "part_of_each_relaxation_energy_from_ions_beyond_the_cell_eV": 0.28, "states": [{"charge": 1, "net_spin_μB": 2, "structure_in_HSE06": "One Sc lies on a 7-fold site of Hf, with 7 O at 2.10 to 2.21 Å. One Zr lies on a 7-fold site of Hf, with 7 O at 2.04 to 2.27 Å. Those two atoms are 3.39 Å apart.", "relaxation_is_a_rough_one_from_an_extended_curve_in": "HSE06, DD-r²SCAN and HISS", "relaxation_energy_eV": {"HSE06": 1.07, "DD-r²SCAN": 1.13, "HISS": 1.38}, "phonon_energy_meV": {"HSE06": 28, "DD-r²SCAN": 30, "HISS": 31}, "Huang_Rhys_factor": {"HSE06": 31.0, "DD-r²SCAN": 32.0, "HISS": 38.0}}, {"charge": 0, "net_spin_μB": 1, "structure_in_HSE06": "One Sc lies on a 7-fold site of Hf, with 7 O at 2.05 to 2.33 Å. One Zr lies on a 7-fold site of Hf, with 7 O at 2.01 to 2.28 Å. Those two atoms are 3.41 Å apart.", "relaxation_energy_eV": {"HSE06": 1.15, "DD-r²SCAN": 1.3, "HISS": 1.46}, "phonon_energy_meV": {"HSE06": 30, "DD-r²SCAN": 32, "HISS": 33}, "Huang_Rhys_factor": {"HSE06": 32.0, "DD-r²SCAN": 36.0, "HISS": 39.0}}], "electron_capture": {"reaction": "Sc_Hf–Zr_Hf(+1) + e⁻ → Sc_Hf–Zr_Hf(0)", "centre": "attractive", "energy_released_eV": {"HSE06": 5.43, "DD-r²SCAN": 5.81, "HISS": 5.8}, "barrier_rests_on_an_extended_curve_in": "HSE06, DD-r²SCAN and HISS", "barrier_on_the_curves_eV": {"HSE06": "over 2.5", "DD-r²SCAN": "over 2.5", "HISS": "over 2.5"}, "Marcus's_barrier_eV": {"HSE06": "over 2.5", "DD-r²SCAN": "over 2.5", "HISS": "over 2.5"}, "emitted_light_eV": {"HSE06": 4.28, "DD-r²SCAN": 4.51, "HISS": 4.34}, "its_width_at_0_K_eV": {"HSE06": 0.47, "HISS": 0.56}, "doubts_on_the_cross_section": "In HSE06 the capture releases over three times its relaxation energy, where one vibration gives far too little, and other routes usually take over. The coupling along the line is very weak, as it is where symmetry forbids it, so other vibrations, or a band just past the edge, may carry the capture. An attractive centre often captures much faster through its hydrogen-like states.", "direct_multiphonon_cross_section_at_300_K_cm²": {"HSE06": "under 1e-24", "DD-r²SCAN": "under 1e-24", "HISS": "under 1e-24"}, "in_HSE06": {"coupling_eV_per_u½Å": 0.0022, "coupling_taken_at": "Sc_Hf–Zr_Hf(+1)", "Sommerfeld_factor_at_300_K": 10.0}}, "hole_capture": {"reaction": "Sc_Hf–Zr_Hf(0) + h⁺ → Sc_Hf–Zr_Hf(+1)", "centre": "neutral", "energy_released_eV": {"HSE06": 0.29, "DD-r²SCAN": 0.77, "HISS": 0.78}, "barrier_rests_on_an_extended_curve_in": "HSE06, DD-r²SCAN and HISS", "barrier_on_the_curves_eV": {"DD-r²SCAN": 0.04, "HISS": 0.07}, "Marcus's_barrier_eV": {"HSE06": 0.15, "DD-r²SCAN": 0.04, "HISS": 0.07}, "absorbed_light_that_frees_the_carrier_eV": {"HSE06": 1.44, "DD-r²SCAN": 2.07, "HISS": 2.23}, "direct_multiphonon_cross_section_at_300_K_cm²": {"HSE06": 9e-17, "DD-r²SCAN": 9.1e-15, "HISS": 2.2e-15}, "its_range_among_the_hybrids_in_decades": 2.0, "in_HSE06": {"coupling_eV_per_u½Å": 0.031, "coupling_taken_at": "Sc_Hf–Zr_Hf(+1)", "Sommerfeld_factor_at_300_K": 1.0, "coefficient_at_300_K_cm³_per_s": 5.9e-10, "cross_section_cm²": {"150 K": 7.7e-18, "450 K": 2.8e-16}, "its_activation_energy_near_300_K_eV": 0.08}}, "agreement_between_methods": {"the_level_lies": {"in the gap's lower half": "HSE06, DD-r²SCAN and HISS"}, "the_lower_barrier_on_the_curves_is": {"the hole's": "HSE06, DD-r²SCAN and HISS"}, "the_electron's_capture_is": {"inverted": "HSE06, DD-r²SCAN and HISS"}, "the_hole's_capture_is": {"not inverted": "HSE06, DD-r²SCAN and HISS"}, "range_of_λ_among_the_hybrids_as_percent_of_its_mean": 25}, "atoms_in_HSE06": {"orbital_that_takes_the_carrier": "By Löwdin's projections at x = 0.5 and one k-point, which can make like atoms differ, it has 51% on O8 (mostly p), 9% on O10 (mostly p), 7% on O13 (mostly p), 6% on O16 (mostly p) and 5% on O14 (mostly p), and 7% on the half of the atoms that is furthest from the defect.", "bonds_and_near_distances_that_change_most_Å_from_+1_to_0": ["Hf2–O8 2.164 → 2.024", "Hf2–O17 2.128 → 2.257", "O11–Sc1 2.208 → 2.328", "Hf1–O8 2.230 → 2.110", "O8–Sc1 2.152 → 2.046", "O3–Sc1 2.097 → 2.181"], "columns": "atom | place at x = 0, in Å from the defect's middle | move to x = 1, in Å | moments at x = 0 and 1, in μB | Bader charges likewise", "nearest_atoms": ["Sc1 | 0.12 -1.10 -1.28 | 0.13 -0.07 0.04 | 0.01 0.00 | 2.17 2.18", "Zr1 | -0.12 1.10 1.28 | 0.00 -0.01 0.01 | 0.00 0.00 | 2.73 2.73", "O1 | 1.11 -0.29 0.44 | -0.04 -0.08 0.12 | 0.08 0.03 | -1.31 -1.33", "O2 | 1.58 2.23 1.62 | 0.01 -0.02 -0.01 | 0.00 0.00 | -1.35 -1.35", "O3 | -1.32 0.07 -0.31 | 0.03 -0.01 -0.01 | 0.00 0.00 | -1.40 -1.41", "O4 | -0.39 -2.54 -2.73 | 0.02 -0.01 0.00 | 0.00 0.00 | -1.40 -1.41", "O5 | -0.81 -2.61 -0.10 | 0.00 -0.02 0.01 | 0.01 0.00 | -1.39 -1.40", "O6 | 0.65 0.40 3.15 | -0.03 0.04 0.05 | 0.00 0.00 | -1.35 -1.35", "O7 | -0.78 2.59 -0.11 | 0.01 -0.01 0.00 | 0.00 0.00 | -1.40 -1.41", "O8 | 1.93 -2.23 -1.00 | 0.13 0.12 -0.04 | 0.77 0.03 | -0.84 -1.34", "O9 | -1.69 -0.02 2.29 | -0.01 0.00 0.00 | 0.00 0.00 | -1.40 -1.40", "O10 | 1.64 0.24 -2.09 | -0.08 0.17 0.07 | 0.76 0.77 | -0.87 -0.85", "O11 | -0.81 0.03 -2.94 | 0.02 -0.01 -0.02 | 0.00 0.00 | -1.41 -1.41", "O12 | -1.22 2.66 2.51 | 0.00 0.00 0.00 | 0.00 0.00 | -1.40 -1.41", "Hf1 | 2.79 -1.42 0.89 | -0.03 -0.05 -0.05 | 0.00 0.00 | 2.77 2.77", "O13 | 1.58 -2.94 1.52 | 0.01 -0.04 0.06 | 0.07 0.00 | -1.33 -1.36", "O14 | 2.45 -2.95 -3.58 | 0.02 -0.05 -0.07 | 0.04 0.00 | -1.34 -1.36", "O15 | 1.92 -0.38 -4.57 | -0.01 -0.02 -0.01 | 0.10 0.05 | -1.31 -1.34", "O16 | 1.50 -4.71 -2.00 | -0.02 -0.01 -0.02 | 0.04 0.00 | -1.34 -1.36", "Hf2 | 3.28 -3.73 -1.78 | -0.08 0.10 0.04 | 0.01 0.00 | 2.77 2.77", "O17 | 4.29 -5.19 -2.95 | 0.00 0.00 0.00 | 0.00 0.00 | -1.41 -1.41"]}, "curves_in_HSE06": {"columns": "x | Q in u½Å | the cell's energy in eV above its own minimum, of Sc_Hf–Zr_Hf(+1) | of Sc_Hf–Zr_Hf(0). Brackets mark a point that the curve leaves out, as one charge's electrons are changing their state there or before it, and a dash one that wasn't obtained.", "points": ["-1.64 | -4.98 | 2.603 | –", "-1.21 | -3.68 | 1.404 | –", "-0.80 | -2.45 | 0.608 | (2.311)", "-0.41 | -1.25 | 0.156 | 1.492", "0.00 | 0.00 | 0.000 | 0.870", "0.25 | 0.76 | 0.053 | 0.529", "0.50 | 1.52 | 0.197 | 0.244", "0.75 | 2.28 | (0.358) | 0.062", "1.00 | 3.04 | (0.331) | 0.000", "1.38 | 4.18 | (0.456) | 0.147", "1.76 | 5.34 | (0.887) | 0.607", "2.14 | 6.52 | (1.653) | 1.405", "2.55 | 7.74 | (2.817) | 2.604"]}, "host_crystal": {"primitive_cell_Å": ["5.1136 0.0000 -0.0068", "0.0000 5.1816 0.0000", "-0.8647 0.0000 5.2237"], "supercell_matrix": [[-1, 2, -1], [1, 2, 1], [2, -1, -1]], "nearest_image_Å": 12.4, "means_over_directions_in_r²SCAN": {"optical_permittivity": 4.55, "static_permittivity": 17.6, "mean_longitudinal_optical_phonon_meV": 83}, "masses_of_one_band_and_valley_in_HSE06": {"electron": {"density_of_states": 1.6, "harmonic_mean": 1.3}, "hole": {"density_of_states": 3.1, "harmonic_mean": 2.7}}}, "notes_on_the_results": {"notes_with_values_in_HSE06_unless_they_name_another_method": ["In HSE06 the carrier moves to other atoms on the way to the conduction band, and the curves follow it. Its first orbital might give a lower barrier.", "In DD-r²SCAN the carrier changes its orbital on the defect between the minima. The curves keep to one orbital, so barriers beyond that change are less sure.", "In r²SCAN a carrier spread over the cell on relaxing, so there are no values.", "With no defect, this host traps two holes in HSE06 as an O–O bond, and this level is little deeper than that, if at all. "]}, "run_times": ["HSE06 relaxation and search for lower electronic states in our DFT code, 3 runs (144 atoms): 40 to 58 s each on one H100.", "HSE06 in our DFT code: both charges' relaxations, the points of both curves, and the searches for lower electronic states (144 atoms): 340 s on one H100.", "HSE06 relaxation of the perfect supercell, and band edges in the primitive cell, in our DFT code (144 atoms): 19 s on one H200.", "HSE06 electron–phonon couplings with the band edges in our DFT code (144 atoms): 142 s on one H100.", "DD-r²SCAN in our DFT code: both charges' relaxations, the points of both curves, and the searches for lower electronic states (144 atoms): 525 s on one H100.", "DD-r²SCAN relaxation of the perfect supercell, and band edges in the primitive cell, in our DFT code (144 atoms): 17 s on one H200.", "HISS in our DFT code: both charges' relaxations, the points of both curves, and the searches for lower electronic states (144 atoms): 464 s on one H100.", "HISS relaxation of the perfect supercell, and band edges in the primitive cell, in our DFT code (144 atoms): 49 s on one H200.", "r²SCAN in our DFT code: both charges' relaxations, the points of both curves, and the searches for lower electronic states (144 atoms): 1,896 s on 32 vCPUs (Intel Xeon 6975P-C).", "r²SCAN relaxation of the perfect supercell, and band edges in the primitive cell, in our DFT code (144 atoms): 20 s on 32 vCPUs (AMD EPYC)."]}